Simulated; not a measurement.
{"formula": "Mg2NiRh5B2", "space_group": "P4/mbm", "property": "dilute substitutional solute", "of": {"solute": "Cr"}, "method": {"name": "r²SCAN supercell, relaxed in a fixed cell and corrected for its strain", "program": "dft", "known_error": "In pure non-magnetic metals, plain r²SCAN missed 22 measured heats of solution by 0.13 eV on average and up to 0.5, 32 changes of volume by 0.6 Å³ and up to 3.8, with transition metals' the worst, and 18 bindings with a vacancy by 0.07 eV and up to 0.2, and all three heats at saturation were 0.3 to 0.7 eV too high; no compound was checked; no magnet was checked in this functional."}, "notes": ["An element's sites are numbered in the order in which the structure lists them.", "The remaining notes are on the crystal's structure and ground state.", "r²SCAN can give a metal moments that are too large, or that the real one lacks, and can choose the wrong order."], "structure": {"cell": {"a": 9.284, "c": 2.889}, "sites": [["Mg", "4g", 0.1763, 0.6763, 0], ["Ni", "2a", 0, 0, 0], ["Rh", "2c", 0, 0.5, 0.5], ["Rh", "8j", 0.0708, 0.2142, 0.5], ["B", "4g", 0.3728, 0.8728, 0]], "relaxed_in": "r²SCAN", "starting_structure": "a calculated one from the Materials Cloud three-dimensional crystals database, as copied in the data set Massive Atomic Diversity"}, "values": {"replaces": "Ni", "heat_of_solution_from_its_element_eV": -0.44, "chemical_potential_of_the_replaced_atom_for_that_heat_from_its_element_eV": -0.33, "heat_of_solution_at_saturation_eV": -0.14, "change_of_volume_Å3_per_solute_atom": 3.6, "solute_moment_μB": -2.7}, "ground_state": {"method": "r²SCAN", "program": "dft", "energy_above_hull_meV_per_atom": 0, "magnetic_order": "ferromagnetic"}, "notes_on_the_results": {"notes": ["One atom of Cr took the place of one of Ni or Mg or Rh or B in a ferromagnetic supercell of 80 atoms that repeats every 10.9 Å, and the atoms were relaxed in the fixed cell. Each of five unlike sites was calculated.", "Its heat of solution on Ni is −0.44 eV, counted from antiferromagnetic bcc Cr (space group Im-3m), so dissolving it gives off heat. That is for the growth of the host that favours the solute most, with a chemical potential, counted from the element at 0 K, of −0.33 eV for Ni, in equilibrium with elemental Rh, solid Mg₂Rh₅B₃ (structure by analogy) and solid Mg₃Rh₅B₂ from the Materials Project. The heat would be −0.26 eV on Mg, 0.53 eV on Rh2, 0.83 eV on Rh1 and 2.07 eV on B, in the growth that favours each. So those differences needn't be site preferences. The Cr prefers the site of Ni to that of Mg by 0.35 eV where the host is grown poorest in Ni or Rh or B, and the site of Mg to that of Ni by 0.13 eV where it is poorest in Mg. At saturation the heat on Ni is −0.14 eV, with chemical potentials, counted from the elements at 0 K, of −0.10 eV for Cr and −0.12 eV for Ni, in equilibrium with solid Mg₂Rh₅B₃ (structure by analogy), solid Mg₃Rh₅B₂ from the Materials Project and solid CrRh (structure by analogy). That heat depends on how stable solid Mg₂Rh₅B₃ and solid CrRh really are, for which only a predicted structure was used. With little or no cost even then, it may dissolve far beyond the dilute limit, or form a compound that isn't listed. r²SCAN puts the magnetic metal Cr too low in energy beside many of its compounds, so a heat that is counted from it may be some tenths of an eV too high, above all where the solute loses its moment.", "With the Cr on Ni, relaxing moves the nearest atoms: 8 Rh by 0.02 Å outwards; 2 Ni by under 0.01 Å. The Cr stays on the site, and as nearest neighbours has 8 Rh at 2.56 Å and 2 Ni at 2.89 Å. By the cell's stress and the host's bulk modulus, each atom of Cr would swell the crystal by 3.6 Å³, or 29% of a mean atom's volume. The Cr has a moment of 2.73 μB, against the host's. It changes the crystal's net moment by −4.71 μB.", "On Mg the Cr would change the volume by −0.2 Å³, has a moment of 3.11 μB against the host's, and has 3 B at 2.56 to 2.86 Å, 10 Rh at 2.71 to 2.86 Å and 2 Mg at 2.89 Å. On Rh2 it would change the volume by +2.1 Å³, has a moment of 2.95 μB against the host's, and has 2 B at 2.30 Å, 2 Ni at 2.47 Å and 1 Rh at 2.73 Å. On Rh1 it would change the volume by +1.8 Å³, has a moment of 2.56 μB against the host's, and has 4 B at 2.25 Å and 4 Rh at 2.64 Å. On B it would change the volume by +12.2 Å³, has a moment of 1.47 μB against the host's, and has 6 Rh at 2.27 to 2.37 Å and 1 Mg at 2.61 Å.", "No site between the atoms was calculated. Each cell was relaxed again after the Cr had been pushed 0.3 Å off its place, so that no symmetry could hold it. That lowered the cell's energy by 0.02 eV for the lone Cr on Ni, 0.03 eV for the lone Cr on Mg, 0.02 eV for the lone Cr on Rh2 and 0.02 eV for the lone Cr on Rh1, and the results above are for those forms. A lower form may still have been missed. Zero-point motion and the entropy of vibrations are left out."]}, "run_times": {"this_property": ["Choice of a supercell: 2 s on 16 vCPUs (Intel Xeon).", "r²SCAN single point, 26 runs (spin-polarised): from 32 s (20 atoms, 768 k-points) to 13 min (80 atoms, 192 k-points) on 16 vCPUs, summing to 2.2 h.", "r²SCAN single point, 4 runs (80 atoms, 192 k-points, spin-polarised): 19 to 47 min each on 32 vCPUs (Intel Xeon), summing to 2.2 h.", "r²SCAN relaxation in a fixed cell, 21 runs (80 atoms, 3×3×3 k-mesh, spin-polarised): from 62 s (4 steps) to 16 min (6 steps) on 16 vCPUs, summing to 2.4 h.", "Together these used 143 vCPU-hours.", "Its runs, timed or not, include those on the perfect crystal, but not any shared ones behind its elements' energies and its competing phases."]}}